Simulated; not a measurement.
{"formula": "SmBi", "space_group": "Fm-3m", "property": "Seebeck coefficient against doping and temperature", "of": {"carriers": "holes"}, "method": {"name": "Boltzmann equation at a constant relaxation time, on r²SCAN's bands with spin–orbit coupling and without rVV10", "program": "VASP 6.6.1 and BoltzTraP2 26.3.1", "known_error": "In our tests on six undoped semimetals at 300 K, it had the wrong sign in four, and missed the measured coefficients by 9 to 177 μV/K. In later tests with our DFT code on ScAs and WSi₂, whose bands overlap by over 1 eV, it had the right signs, and missed their small coefficients by up to 7 μV/K. Our only test on a doped crystal whose bands overlap by over 0.1 eV in r²SCAN was Cu₃SbSe₄, which is really a semiconductor, and there it missed measured coefficients by up to 340 μV/K."}, "notes": ["The bands are VASP's, with its own PAW files, since our DFT code can't give spin–orbit coupling with the PAW files that we made to hold 4f in the core. So their gap without the coupling can differ from the ground state's.", "Each mass is that of one parabolic band with as many holes and the same conductivity or Seebeck coefficient. Those are of the holes alone, and count the undoped crystal's own among them.", "While one sign of carrier conducts, the coefficient depends on how the relaxation time changes with energy, and not on its length. The second set of values has scattering in proportion to the density of states, which in doped crystals missed measurements by more, nearly always falling short, and sometimes had the wrong sign. Among undoped semimetals it had the measured sign in CoSi, NbP, NbAs, TaAs and ScAs, but on r²SCAN's bands not in Fe₂VAl.", "Doping only moves the Fermi level in the static crystal's bands, which is crude at 10²¹ per cm³. Phonon drag and polarons are left out, and whether the crystal can be so doped or so heated isn't calculated.", "The remaining notes are on the crystal's structure and ground state.", "Sm is calculated as trivalent, with its 4f electrons held in the core, so their moment and levels are left out. Its PAW file is pslibrary's, regenerated with an added f projector that was set by agreement with VASP.", "The ground state's values with spin–orbit coupling are our DFT code's without it, plus the changes that VASP finds in r²SCAN, since our DFT code can't add it with our PAW files that hold 4f electrons in the core."], "caution": "Some of these results are doubtful; see the notes after them.", "structure": {"cell": {"a": 6.387}, "sites": [["Sm", "4a", 0, 0, 0], ["Bi", "4b", 0.5, 0.5, 0.5]], "relaxed_in": "r²SCAN+rVV10", "starting_structure": "a measured one from the Crystallography Open Database"}, "values": {"net_doping_per_cm3": [1e+18, 1e+19, 1e+20, 1e+21], "seebeck_coefficient_microvolt_per_K": {"300 K": [-9, -9, -8, 1], "600 K": [-17, -17, -16, 6], "900 K": [-22, -22, -20, 11]}, "seebeck_coefficient_with_scattering_by_density_of_states_microvolt_per_K": {"300 K": [-2, -2, -2, 13], "600 K": [-2, -2, -2, 12], "900 K": [-1, -1, 0, 9]}, "conductivity_over_relaxation_time_1e18_per_ohm_m_s": {"300 K": [120, 120, 120, 99], "600 K": [120, 120, 120, 100], "900 K": [120, 120, 120, 110]}, "undoped_seebeck_coefficient_microvolt_per_K": {"300 K": -9, "600 K": -17, "900 K": -22}, "undoped_seebeck_coefficient_with_scattering_by_density_of_states_microvolt_per_K": {"300 K": -2, "600 K": -2, "900 K": -1}, "undoped_conductivity_over_relaxation_time_1e18_per_ohm_m_s": {"300 K": 120, "600 K": 120, "900 K": 120}, "undoped_carriers_of_each_sign_per_cm3": {"300 K": 5.6e+20, "600 K": 5.7e+20, "900 K": 6.1e+20}, "fermi_level_below_the_valence_band_top_eV": {"300 K": [0.87, 0.88, 0.9, 1.1], "600 K": [0.88, 0.88, 0.9, 1.11], "900 K": [0.88, 0.88, 0.9, 1.11]}, "conductivity_mass_in_electron_masses": {"300 K": [0.26, 0.26, 0.27, 0.32], "600 K": [0.26, 0.26, 0.27, 0.33], "900 K": [0.27, 0.27, 0.28, 0.33]}, "seebeck_mass_in_electron_masses": {"300 K": [0.31, 0.31, 0.32, 0.46], "600 K": [0.32, 0.32, 0.33, 0.49], "900 K": [0.34, 0.34, 0.35, 0.51]}, "highest_power_factor_over_relaxation_time_1e10_W_per_m_K2_s": {"300 K": 0.02, "600 K": 0.44, "900 K": 1.3}, "doping_at_that_power_factor_per_cm3": {"300 K": 1e+21, "600 K": 1e+21, "900 K": 1e+21}, "seebeck_coefficient_at_that_power_factor_microvolt_per_K": {"300 K": 1, "600 K": 6, "900 K": 11}, "overlap_of_these_bands_eV": 1.16}, "ground_state": {"method": "r²SCAN+rVV10", "program": "our DFT code", "energy_above_hull_meV_per_atom": 0, "magnetic_order_without_4f_moments": "none"}, "notes_on_the_results": {"notes": ["The undoped crystal's own electrons and holes change the coefficient by 10 μV/K or more up to 10²¹ per cm³ at 300 K, up to 10²¹ at 600 K and up to 10²¹ at 900 K, and the second set's often at heavier doping and lower temperature too. Those values, of which some even have their sign reversed, hang on the overlap, and on giving electrons and holes the same relaxation time. r²SCAN can close a real gap. In our DFT code and without spin–orbit coupling, HSE06 gives these bands no gap.", "The bands have an overlap of 1.16 eV, against an overlap of 1.04 eV without spin–orbit coupling. A narrow gap or an overlap can change much with the method, and these results with it. The 4f electrons of Sm are held in the core. That leaves out their moments, which would scatter the carriers, and their levels, which may lie in the gap and trap them.", "Within 0.3 eV of their top, the valence bands have maxima at Γ (one valley, shared by 2 bands).", "BoltzTraP2 interpolated the bands from 597 k-points that symmetry leaves distinct, and misses further points in and around the overlap by about 1 meV.", "If the real crystal has a gap, even HSE06 may leave it too narrow or closed, since the structure was relaxed without one, which can move the bonds that set it.", "The undoped values hang on the overlap, and the coefficient above all on the assumption that electrons and holes have the same relaxation time.", "The highest power factor is sought among the dopings of 10¹⁷ to 10²¹ per cm³ that give the coefficient the carriers' own sign, and leave the Fermi level within 0.5 eV of the overlap. At 300, 600 and 900 K it is still rising at one of those limits. At 300, 600 and 900 K its coefficient is under 100 μV/K in size, so the carriers' own conduction of heat would leave a poor thermoelectric."]}, "run_times": {"this_property": ["VASP, r²SCAN single point, 2 runs (2 atoms): 14 s (4×4×4 k-mesh, light settings) and 59 s (12×12×12 k-mesh) on 4 vCPUs (AMD EPYC).", "VASP, r²SCAN single point with band energies (2 atoms, 9×9×9 k-mesh, bands at 72 k-points): 60 s on 4 vCPUs (AMD EPYC).", "VASP, r²SCAN+SOC single point with band energies, 4 runs (2 atoms, 9×9×9 k-mesh): from 5.3 min (bands at 29 k-points) to 23 min (bands at 240 k-points) on 4 vCPUs (AMD EPYC), summing to 59 min.", "BoltzTraP2, band interpolation and Boltzmann transport (2 atoms, 8 bands, 597 irreducible k-points): 33 s on 4 vCPUs (AMD EPYC).", "BoltzTraP2, band interpolation and search for valleys (2 atoms, 8 bands, 597 irreducible k-points): 27 s on 4 vCPUs (AMD EPYC).", "Together these used 4.2 vCPU-hours."]}}